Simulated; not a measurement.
{"formula": "SrOsO3", "space_group": "Pnma", "property": "surface energy and work function", "of": {"face": "(0 1 0)", "termination": "half a plane of Os, with O at 0.25 Å beneath it as cut"}, "method": {"name": "r²SCAN on a slab", "program": "dft", "known_error": "In our r²SCAN tests on four faces of Fe and Ni, work functions were 0.25 to 1.0 eV too low, and Fe's mean surface energy matched measurement; other magnets' are untested."}, "notes": ["The slab was started in the crystal's magnetic order, and no other was tried at the face.", "The surface stress is rough: in our test on one face of a metal, it went from 0.8 to 1.9 N/m with the mesh and the thickness.", "The moments are sizes, for each element's outermost atoms, however deep those lie. Each is within a sphere whose radius is about 0.4 of its atom's shortest bond, so a change in that bond at the face changes the value by that alone.", "The cut leaves half of one plane on each side, and a face that ends in a whole plane can have very different values.", "The cut breaks 19.2 Os–O (2.01 Å) and 12.8 Sr–O (2.76 Å) bonds per nm², for the two new faces together.", "The slab is bare and stoichiometric. A learned potential (PET-OMat) chose its cut and starting positions, from which r²SCAN relaxed it. A reconstruction may have been missed, and no other thickness was tried.", "The values leave out spin–orbit coupling.", "The remaining notes are on the crystal's structure and ground state.", "A real form can lie above another if it is made at high pressure or temperature. DFT can also misrank two forms, as r²SCAN puts rutile above anatase, and hcp Co above bcc.", "Without a U, r²SCAN can turn an insulating oxide or halide with moments into a metal.", "The magnetic orders were compared without spin–orbit coupling, which is strong on Os, and can change which is lowest.", "r²SCAN can give a metal moments that are too large, or that the real one lacks, and can choose the wrong order."], "caution": "Some of these results are doubtful; see the notes after them.", "values": {"surface_energy_J_per_m2": 1.3, "work_function_eV": 4.74, "tensile_surface_stress_averaged_over_directions_N_per_m": -0.3, "outer_atoms_move_out_from_slab_middle_A": {"Os": -0.18}, "moment_within_spheres_of_topmost_atoms_μB": {"Os": 0.01}, "their_moment_within_spheres_in_the_crystal_μB": {"Os": 0.99}}, "structure": {"cell": {"a": 5.563, "b": 7.905, "c": 5.608}, "sites": [["Sr", "4c", 0.0263, 0.25, 0.4964], ["Os", "4a", 0, 0, 0], ["O", "4c", 0.4957, 0.25, 0.5606], ["O", "8d", 0.2176, 0.5312, 0.7179]], "relaxed_in": "r²SCAN", "starting_structure": "a calculated one from the Materials Project", "slab": {"atoms": 40, "thickness_A": 15.8, "surface_cell": {"a": 5.56, "b": 5.61, "gamma": 90.0}}}, "ground_state": {"method": "r²SCAN", "program": "dft", "energy_above_hull_meV_per_atom": 70, "magnetic_order": "ferromagnetic"}, "notes_on_the_results": {"notes": ["Those differ slightly, which adds to the error of any difference between the runs, and can by itself fail a check.", "Relaxing moves O atoms by up to 1.6 Å, so the values are of a face that has rearranged, and may no longer end as it was cut.", "Another cut of this face gives 1.35 J/m², as the mean of its two sides.", "The remaining notes are on the crystal's structure and ground state.", "Another structure of this formula, one from Alexandria in space group C2/m, lies 68 meV per atom below the crystal.", "Spin–orbit coupling takes the ground state's density of states at the Fermi level from 0.22 to 0.30 per eV per atom.", "By the formula's charges, its Os has four 5d electrons, and in an octahedron spin–orbit coupling usually leaves such an ion with no moment (J = 0). So the real crystal may well have no moments on Os, and no order of them. In our tests K₂OsBr₆ and Ba₂YIrO₆ kept their moments even with the coupling, though both are really non-magnetic (Warzanowski et al., doi:10.1103/PhysRevB.108.125120, 2023; and Hammerath et al., arXiv:1707.06027, 2017)."]}, "run_times": {"this_property": ["The learned potential PET-OMat, first guess at the structure, which DFT may not use (20 atoms): 10 s on 4 vCPUs (AMD EPYC).", "The learned potential PET-OMat, screening and relaxations of candidate slabs, 3 runs (at most 96 atoms): from 75 s (1 face) to 6.7 min (12 faces) on 16 vCPUs, summing to 9.3 min.", "r²SCAN relaxation in a fixed cell, 3 runs (40 atoms, 35 k-points, spin-polarised, cell with vacuum): from 35 min (11 steps) to 40 min (19 steps) on 16 vCPUs, summing to 1.9 h.", "r²SCAN single point (40 atoms, 70 k-points, spin-polarised, cell with vacuum): 2.2 min on 16 vCPUs (AMD EPYC).", "r²SCAN single point (20 atoms, 840 k-points, spin-polarised): 4 s on one H100 GPU.", "r²SCAN single point, 2 runs (20 atoms, spin-polarised): 2.5 min (840 k-points) and 3.3 min (900 k-points) on 4 vCPUs (Intel Xeon).", "r²SCAN relaxation in a fixed cell, 2 runs (40 atoms, 49 k-points, spin-polarised, cell with vacuum): 2.5 min (8 steps) and 6.6 min (6 steps) on 16 vCPUs.", "r²SCAN single point, 3 runs (40 atoms, spin-polarised, cell with vacuum): from 3.4 min (70 k-points) to 5.1 min (100 k-points) on 16 vCPUs (Intel Xeon), summing to 12 min.", "Together these used 40 vCPU-hours and 4 s of an H100.", "These runs were for 4 cuts of its faces together."]}}